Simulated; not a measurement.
{"material": "amorphous Ge₃₀Si₁₇S₃₀Te₂₃", "family": "selector and phase-change alloys", "design": {"base": "Ge", "second": "Si", "second_percent": 17, "third": "Te", "third_percent": 23, "fourth": "S", "fourth_percent": 30}, "nominal_atomic_percent": {"Ge": 30.0, "S": 30.0, "Si": 17.0, "Te": 23.0}, "method": "One cell of this glass, which learned potentials quenched from the melt and DFT then relaxed. One cell's values scatter about the glass's. The melts were cooled under a load, which was chosen to bring six trial glasses near their measured densities. So fast a quench leaves more disorder than a real glass has, and the composition may really crystallise or unmix. VASP then calculated the cells in r²SCAN+rVV10 at one k-point, without spin. A cell counts as relaxed if no force is over 0.15 eV/Å. A learned potential proposes how the ions follow a strain or a field, and directions in which it slides are pinned. That can leave one cell's modulus a fifth too high. The moduli are Voigt's averages, an upper bound. Neighbours are counted within 0.4 Å of the sum of their covalent radii but not across four-membered rings, and their means are over the atoms. The mean bond length averages each kind of bond's median. The formation energy is from the elements' crystals and molecules, whose runs had their own cutoff and k-meshes, with no correction. The electrons' responses are plain r²SCAN's. The spectrum is of independent electrons on a finer mesh, with the empty bands raised by HSE06's shift. Tauc's line is fitted where α is 100,000 to 400,000 per cm. The index is at 1550 nm, from that spectrum alone. The index leaves out the defects' absorption, below the Tauc gap or under 0.25 eV in r²SCAN. A nearly gapless cell's index can be a fifth from the others'.", "check_against_measurements": {"summary": "Against measurements on chalcogenide films and glasses, this method's mean error, and its root-mean-square error in a change, were: density 3% low and 4% (32 cases, and 1 with no value); Young's modulus 14% low and 20% (32 cases); index 7% high and 11% (18 cases); dielectric constant κ 4% high and 24% (8 cases, and 2 with no value); Tauc gap 22% low and 29% (27 cases). Over amorphous materials of all sorts, they were 1% high and 2% for 50 bond lengths, and 1% high and 13% for 53 coordination numbers. Between like materials the Tauc gap did no better than predicting no change. There were too few cases to judge dielectric constant κ. No formation energy or thermal conductivity was compared.", "properties": {"density": {"bar": "met", "least_change_taken_as_resolved": "10%"}, "Young's modulus": {"bar": "missed, with an error in a change of 20%, against a bar of 13% and 44% for predicting no change", "least_change_taken_as_resolved": "22%"}, "refractive index": {"bar": "missed, with an error in a change of 11%, against a bar of 3.5% and 22% for predicting no change", "least_change_taken_as_resolved": "13%"}, "mean bond length": {"bar": "missed, with an error in a change of 2.7% among films, against a bar of 2% and 22% for predicting no change", "least_change_taken_as_resolved": "4%"}, "mean coordination number": {"bar": "missed, with an error in a change of 13% (15% among films), against a bar of 10% and 69% for predicting no change", "least_change_taken_as_resolved": "17%"}}, "failed": {"Tauc gap, between like materials": "an error in a change of 29%, against a bar of 9% and 24% for predicting no change"}}, "atoms_in_the_cell": {"Ge": 30, "S": 30, "Si": 17, "Te": 23}, "density_g_per_cm3": 3.685, "youngs_modulus_gpa": 22.32, "mean_coordination": 2.96, "mean_bond_length_angstrom": 2.419, "formation_energy_ev_per_atom": -0.195, "refractive_index": 3.23, "tauc_gap_ev": 0.946, "bulk_modulus_gpa": 15.968, "shear_modulus_gpa": 8.808, "hse06_gap_between_levels_at_gamma_ev": 0.758, "failures": ["It gave no response to a field. Its ε∞ was very uneven or far too large, as a level in the gap can make it, and is left out."], "structure_from_the_learned_potential": {"cubic_cell_side_angstrom": 14.35, "positions_angstrom": {"Ge": [[12.931, 7.021, 13.102], [13.017, 9.341, 1.161], [6.357, 0.307, 12.468], [3.213, 6.558, 9.361], [8.124, 8.921, 7.594], [10.165, 10.273, 7.977], [3.575, 10.353, 11.337], [1.579, 11.171, 3.702], [10.024, 6.974, 1.706], [8.916, 6.634, 13.825], [1.263, 10.063, 12.431], [8.638, 5.618, 5.698], [2.238, 10.289, 7.278], [4.979, 0.708, 10.426], [5.978, 5.325, 8.667], [4.678, 8.565, 10.052], [6.008, 9.895, 8.395], [10.701, 11.599, 5.901], [4.565, 10.423, 6.358], [9.282, 5.132, 3.305], [1.017, 10.116, 1.494], [6.623, 7.561, 11.27], [4.328, 0.501, 7.26], [3.63, 9.912, 4.112], [2.465, 11.463, 9.422], [7.881, 7.963, 5.319], [7.052, 5.5, 12.589], [6.867, 11.864, 9.655], [14.06, 8.71, 10.154], [10.135, 8.566, 11.041]], "S": [[9.049, 13.354, 3.132], [5.584, 7.091, 2.46], [4.021, 12.81, 6.075], [11.224, 3.86, 3.407], [5.088, 4.986, 13.572], [11.021, 0.241, 11.915], [8.221, 11.679, 5.893], [12.754, 2.472, 6.406], [2.318, 6.787, 11.617], [9.72, 1.563, 5.574], [11.399, 13.498, 7.408], [12.246, 13.981, 0.493], [9.267, 12.166, 14.088], [3.419, 4.693, 2.174], [2.986, 4.122, 5.958], [10.499, 4.843, 6.796], [0.715, 2.831, 3.512], [12.255, 2.989, 13.777], [1.406, 1.02, 6.112], [4.802, 1.507, 13.706], [8.143, 9.971, 2.585], [14.017, 4.369, 10.911], [6.154, 13.256, 1.127], [0.162, 1.129, 12.353], [12.74, 0.098, 4.179], [4.774, 10.313, 2.204], [2.097, 13.282, 3.067], [11.608, 10.597, 2.348], [8.942, 0.972, 0.377], [1.088, 4.383, 13.832]], "Si": [[8.272, 13.452, 1.171], [2.436, 2.407, 4.799], [5.393, 5.024, 3.03], [3.448, 6.859, 2.255], [4.961, 4.822, 5.368], [11.55, 0.555, 5.95], [10.098, 9.154, 2.835], [14.088, 3.199, 12.706], [0.615, 5.788, 12.243], [4.006, 13.406, 3.976], [7.844, 11.719, 3.823], [10.922, 3.328, 5.409], [14.102, 1.548, 4.882], [10.347, 13.965, 13.835], [5.685, 12.13, 2.913], [12.572, 0.956, 13.214], [5.205, 3.177, 12.46]], "Te": [[7.637, 3.147, 11.598], [3.827, 3.086, 10.331], [5.098, 6.985, 6.654], [9.457, 11.561, 10.19], [2.291, 7.658, 4.314], [10.784, 5.918, 12.042], [14.342, 11.441, 10.3], [12.239, 9.584, 12.95], [2.695, 14.1, 9.398], [11.787, 8.328, 8.715], [5.677, 11.865, 12.031], [1.284, 7.949, 8.011], [6.718, 14.339, 8.486], [0.208, 11.227, 5.902], [6.881, 3.63, 6.567], [10.663, 8.252, 5.072], [1.325, 12.036, 14.186], [12.673, 6.654, 1.475], [7.364, 3.688, 2.17], [4.548, 1.514, 3.753], [2.278, 8.059, 0.335], [7.902, 8.953, 13.127], [8.343, 6.907, 9.334]]}}, "structure_relaxed_by_dft": {"cubic_cell_side_angstrom": 14.346, "positions_angstrom": {"Ge": [[12.853, 6.901, 13.061], [13.079, 9.301, 1.025], [6.173, 0.182, 12.41], [3.221, 6.563, 9.396], [8.067, 8.894, 7.735], [10.205, 10.139, 8.02], [3.521, 10.35, 11.435], [1.702, 11.264, 3.761], [10.043, 6.976, 1.67], [8.899, 6.603, 13.804], [1.126, 10.098, 12.427], [8.569, 5.674, 5.683], [2.338, 10.307, 7.307], [4.845, 0.689, 10.32], [5.877, 5.321, 8.71], [4.667, 8.63, 10.058], [6.109, 10.112, 8.645], [10.735, 11.467, 5.91], [4.701, 10.396, 6.476], [9.269, 5.195, 3.31], [1.034, 9.955, 1.679], [6.551, 7.591, 11.317], [4.229, 0.639, 7.188], [3.767, 10.02, 4.133], [2.504, 11.457, 9.471], [7.809, 8.039, 5.407], [6.942, 5.508, 12.639], [7.11, 12.1, 9.929], [14.007, 8.706, 10.146], [10.235, 8.52, 10.958]], "S": [[9.178, 13.293, 3.1], [5.664, 7.106, 2.462], [4.094, 12.842, 6.113], [11.162, 3.884, 3.419], [4.96, 4.953, 13.545], [10.953, 0.272, 11.826], [8.25, 11.597, 5.849], [12.686, 2.458, 6.405], [2.189, 6.817, 11.56], [9.681, 1.514, 5.526], [11.359, 13.462, 7.412], [12.275, 13.812, 0.316], [9.179, 12.21, 14.032], [3.456, 4.735, 2.193], [2.992, 4.184, 5.975], [10.398, 4.809, 6.799], [0.694, 2.864, 3.531], [12.339, 2.868, 13.778], [1.387, 1.076, 6.129], [4.691, 1.475, 13.691], [8.164, 9.947, 2.53], [13.966, 4.284, 10.838], [6.209, 13.475, 1.236], [0.154, 1.036, 12.187], [12.753, 0.077, 4.207], [4.817, 10.438, 2.143], [2.197, 13.391, 3.101], [11.635, 10.539, 2.282], [9.049, 1.019, 0.389], [1.141, 4.282, 13.717]], "Si": [[8.332, 13.529, 1.178], [2.41, 2.463, 4.832], [5.418, 5.056, 3.049], [3.529, 6.898, 2.212], [4.963, 4.888, 5.396], [11.521, 0.526, 5.959], [10.129, 9.148, 2.8], [14.11, 3.098, 12.624], [0.561, 5.69, 12.176], [4.081, 13.444, 4.046], [7.921, 11.702, 3.784], [10.841, 3.302, 5.413], [14.074, 1.572, 4.894], [10.34, 13.954, 13.75], [5.756, 12.203, 2.917], [12.585, 0.863, 13.101], [5.08, 3.136, 12.45]], "Te": [[7.493, 3.213, 11.537], [3.649, 3.068, 10.357], [5.091, 7.051, 6.707], [9.819, 11.277, 10.36], [2.362, 7.777, 4.241], [10.71, 5.704, 12.09], [14.281, 11.418, 10.18], [12.198, 9.459, 12.693], [2.553, 14.077, 9.338], [11.825, 8.143, 8.618], [5.583, 11.806, 12.301], [1.343, 7.988, 7.965], [6.6, 0.37, 8.383], [0.304, 11.293, 5.965], [6.891, 3.685, 6.57], [10.622, 8.263, 5.076], [1.228, 11.948, 14.304], [12.662, 6.586, 1.422], [7.37, 3.689, 2.194], [4.586, 1.582, 3.856], [2.501, 8.122, 0.305], [8.012, 8.948, 13.016], [8.243, 6.812, 9.398]]}}, "run_times": ["melt and quench on a learned NEP in LAMMPS, and an anneal on PET-MAD-S 1.6, 6 runs (100 atoms): 1,323 to 1,608 s each on 4 vCPUs (AMD EPYC).", "r²SCAN+rVV10 relaxation in VASP, 6 runs (100 atoms): 512 to 960 s each on 16 vCPUs (AMD EPYC, Intel Xeon).", "r²SCAN response to a field in VASP, 4 runs (100 atoms): 2,075 to 3,608 s each on 16 vCPUs (AMD EPYC, Intel Xeon).", "r²SCAN+rVV10 force constants in VASP, 4 runs (100 atoms): 386 to 826 s each on 16 vCPUs (AMD EPYC, Intel Xeon).", "r²SCAN+rVV10 elastic constants in VASP, 6 runs (100 atoms): 671 to 1,680 s each on 16 vCPUs (AMD EPYC, Intel Xeon).", "HSE06 levels in VASP, 4 runs (100 atoms): 147 to 284 s each on 16 vCPUs (AMD EPYC, Intel Xeon).", "r²SCAN optical spectrum in VASP, 4 runs (100 atoms): 436 to 946 s each on 16 vCPUs (AMD EPYC, Intel Xeon)."]}